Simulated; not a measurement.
{"formula": "Ti2VIn", "space_group": "P4/mmm", "property": "magnetic ground state among collinear orders", "method": {"name": "r²SCAN", "program": "dft", "known_error": "On metals of V to Ni other than oxides and halides in our tests, it told rightly whether a magnet has a net moment or is an antiferromagnet in 82 of 96, made strong magnets' net moments 14% too large on average, and gave moments to 13 of 22 that have no magnetic order. Its competing phases and elements may have used any of our builds. Put on one zero, their energies agreed within 0.13 meV per atom in nine of ten, but about one magnetic run in fifty ended in another state."}, "notes": ["The moments are spins alone, and a site's is that within a sphere whose radius is about 0.4 of its atom's shortest bond.", "Plain r²SCAN's moments in the antiferromagnetic metals that we tested were about right where the measured ones are large, but 1 to 2 μB too high where those are about 2 μB or less. Plain r²SCAN also gives moments, small or large, to many metals that have no magnetic order."], "caution": "Some of these results are doubtful; see the notes after them.", "structure": {"cell": {"a": 3.295, "c": 6.407}, "sites": [["Ti", "2g", 0, 0, 0.2175], ["V", "1c", 0.5, 0.5, 0], ["In", "1d", 0.5, 0.5, 0.5]], "relaxed_in": "r²SCAN", "starting_structure": "a calculated one from the Open Quantum Materials Database"}, "values": {"magnetic_order": "antiferromagnetic", "kind_of_order_is_decided_in_this_method": true, "net_moment_μB_per_formula_unit": 0.0, "site_moments_μB": {"Ti": [0.34, -0.34], "V": [1.53, -1.53]}, "list_of_orders": [{"order": "the ground state's order (spins opposed in none of the V–V pairs at 3.28 Å and all at 6.45 Å)", "energy_meV_per_magnetic_atom": -19.3}, {"order": "parallel spins", "energy_meV_per_magnetic_atom": 0}, {"order": "spins opposed in half of the V–V pairs at 3.28 Å and all at 6.45 Å", "energy_meV_per_magnetic_atom": 15.3}, {"order": "spins opposed in half of the V–V pairs at 3.28 Å and none at 6.45 Å", "energy_meV_per_magnetic_atom": 28}, {"order": "spins opposed in all of the V–V pairs at 3.28 Å and all at 6.45 Å (1.1 μB on V)", "energy_meV_per_magnetic_atom": 49}]}, "ground_state": {"method": "r²SCAN", "program": "dft", "energy_above_hull_meV_per_atom": 0}, "notes_on_the_results": {"notes": ["By their coarse meshes of k-points, the list's energies can be several meV off.", "Spins are parallel out to 4.66 Å, and opposed in all of the V–V pairs at 6.41 Å and in none at 6.59 Å. The spins form alternating (001) layers, 6.4 Å apart.", "This is the lowest state found from seven collinear starts. The list's distances and energies, per V, are from rougher runs with fewer k-points, on the structure relaxed from parallel spins. With the two compared states relaxed and with the full k-points, this state lies 21 meV per V below parallel spins. The list leaves out further states, from +58 up."]}}